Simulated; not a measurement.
{"formula": "HfZr3Sn2C2", "space_group": "P3m1", "property": "plasma frequency and Fermi velocity", "method": {"name": "r²SCAN", "program": "The DFT code and BoltzTraP2 26.3.1", "known_error": "In our tests on 28 metals, its plasma frequencies missed the measured ones by 13% in the median and were mostly too high, most of all in the magnets Fe and FeSn, at 1.7 and 2.6 times the measured."}, "notes": ["BoltzTraP2 interpolated the bands from 1057 irreducible k-points. The sums over the Fermi surface are at 300 K, without spin–orbit coupling. The plasma frequency is Drude's, unscreened. All electrons are taken to have one mean free path λ, which isn't calculated. Correlations that make electrons heavier are left out."], "values": {"plasma_frequency_eV": 4.77, "rms_fermi_velocity_1e5_m_per_s": 6.27, "resistivity_times_mean_free_path_1e-16_ohm_m2": 15.2, "lowest_plasma_frequency_eV": 3.01, "highest_plasma_frequency_eV": 5.44, "resistivity_times_mean_free_path_along_best_axis_1e-16_ohm_m2": 12.2, "resistivity_times_mean_free_path_along_worst_axis_1e-16_ohm_m2": 29.4}, "structure": {"cell": {"a": 3.363, "c": 14.611}, "sites": [["Hf", "1a", 0, 0, 0], ["Zr", "1a", 0, 0, 0.3286], ["Zr", "1b", "1/3", "2/3", 0.5], ["Zr", "1b", "1/3", "2/3", 0.831], ["Sn", "1a", 0, 0, 0.6657], ["Sn", "1b", "1/3", "2/3", 0.1632], ["C", "1c", "2/3", "1/3", 0.4141], ["C", "1c", "2/3", "1/3", 0.9188]], "relaxed_in": "r²SCAN", "starting_structure": "a calculated one from the Open Quantum Materials Database"}, "ground_state": {"method": "r²SCAN", "program": "dft", "energy_above_hull_meV_per_atom": 4, "magnetic_order": "none"}, "notes_on_the_results": {"notes": ["The plasma frequency is 5.44 eV in the ab plane and 3.01 along c, with a root mean square of 4.77. On their own k-mesh, these sums have 0.40 states per eV and atom at the Fermi level.", "The resistivity times λ is 12.2 × 10⁻¹⁶ Ω m² in the ab plane and 29.4 along c, with a harmonic mean of 15.2."]}, "run_times": {"this_property": ["r²SCAN single point with band energies (8 atoms, 432 k-points, bands at 88 k-points): 20 s on 4 vCPUs (AMD EPYC).", "r²SCAN single point with band energies, 6 runs (8 atoms, 432 k-points): from 9 s (bands at 176 k-points) to 23 s (bands at 1,057 k-points) on 16 vCPUs (AMD EPYC), summing to 97 s.", "BoltzTraP2, band interpolation and Boltzmann transport, 4 runs (8 atoms, 7 bands): from 11 s (88 irreducible k-points) to 12 s (1,057 irreducible k-points) on 4 vCPUs (AMD EPYC), summing to 45 s.", "Together these used 30 vCPU-minutes."]}}